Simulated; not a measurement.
{"formula": "Na5IBr4", "space_group": "I4/mmm", "property": "spin–orbit splittings at the band edges", "method": {"name": "r²SCAN with spin–orbit coupling", "program": "dft", "known_error": "In our tests on 11 semiconductors with no atom heavier than tellurium, r²SCAN's split-off energies were typically 5% under the measured ones (in Carrier and Wei, arXiv:cond-mat/0403409), while its gaps are usually too narrow, and its spin splittings have had only one test against measurement (Sakano et al., arXiv:1205.3005)."}, "notes": ["The bands, and so the gap, were made self-consistent with spin–orbit coupling, with no atom moved.", "The crystal has an inversion, which with time reversal keeps every level twofold, so no band's spins are split.", "The remaining notes are on the crystal's structure and ground state.", "The gap of a halide in r²SCAN+rVV10 is typically 25 to 35% too narrow, by our tests.", "With spin–orbit coupling a gap in r²SCAN+rVV10 is usually too narrow, so it needn't be nearer the real one than the gap without."], "values": {"r²SCAN_gap_without_the_coupling_eV": 4.63, "r²SCAN_gap_with_the_coupling_eV": 4.33, "valence_top_at": "Γ", "conduction_bottom_at": "Γ", "valence_spin_splitting_meV": 0, "valence_spin_splitting_coefficient_α_eV_Å": 0, "conduction_spin_splitting_meV": 0, "conduction_spin_splitting_coefficient_α_eV_Å": 0}, "structure": {"cell": {"a": 4.261, "c": 29.975}, "sites": [["Na", "2a", 0, 0, 0], ["Na", "4e", 0, 0, 0.2006], ["Na", "4e", 0, 0, 0.395], ["I", "2b", 0, 0, 0.5], ["Br", "4e", 0, 0, 0.1026], ["Br", "4e", 0, 0, 0.2984]], "relaxed_in": "r²SCAN+rVV10", "starting_structure": "a calculated one from the Alexandria database"}, "ground_state": {"method": "r²SCAN+rVV10", "program": "dft", "energy_above_hull_meV_per_atom": 14, "magnetic_order": "none"}, "notes_on_the_results": {"notes": ["Without the coupling, neither edge is a threefold level that lies clear of the other bands, so no split-off energy is given.", "The remaining notes are on the crystal's structure and ground state.", "Another structure of this formula, one from Alexandria in space group C2/m, lies 5 meV per atom below the crystal."]}, "run_times": {"this_property": ["r²SCAN single point, 2 runs (10 atoms): 7 s (49 k-points) and 14 s (144 k-points) on 4 vCPUs (Intel Xeon).", "r²SCAN single point with band energies, 2 runs (10 atoms, 49 k-points): 9 s (bands at 8 k-points) and 17 s (bands at 34 k-points) on 4 vCPUs (Intel Xeon).", "r²SCAN+SOC single point with band energies (10 atoms, 49 k-points, with a search for the band edges over many further k-points): 9 s on 16 vCPUs (Intel Xeon).", "Together these used 5.5 vCPU-minutes."]}}